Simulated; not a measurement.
{"material": "amorphous Hf₃₇Al₃₆Zr₂₇ oxide", "family": "amorphous high-κ oxides", "design": {"base": "Zr", "second": "Hf", "second_percent": 37, "third": "Al", "third_percent": 36, "fourth": null, "fourth_percent": 0, "nitrogen": 0}, "nominal_atomic_percent": {"Al": 12.77, "Hf": 13.12, "O": 64.54, "Zr": 9.57}, "method": "One cell of this glass, which learned potentials quenched from the melt and DFT then relaxed. One cell's values scatter about the glass's. Springs kept the hot anions from pairing. So fast a quench leaves more disorder than a real glass has, and the composition may really crystallise or unmix. VASP then calculated the cells in r²SCAN+rVV10 at one k-point, without spin. A cell counts as relaxed if no force is over 0.15 eV/Å. A learned potential proposes how the ions follow a strain or a field, and directions in which it slides are pinned. That can leave one cell's modulus a fifth too high. The moduli are Voigt's averages, an upper bound. Neighbours are counted within 1.32 times the cation's usual distance to its three nearest anions, and their means are over the cations. The mean bond length averages each kind of bond's median. The formation energy is from the elements' crystals and molecules, whose runs had their own cutoff and k-meshes, with no correction. The electrons' responses are plain r²SCAN's. The spectrum is of independent electrons on a finer mesh, with the empty bands raised by HSE06's shift. Tauc's line is fitted where α is 30,000 to 200,000 per cm, and no gap is given where it ends well below the cells' lowest transitions. The index is at 633 nm, from ε∞ in a finite field, with that spectrum's dispersion.", "check_against_measurements": {"summary": "Against measurements on dense films and bulk glasses of oxides and oxynitrides, this method's mean error, and its root-mean-square error in a change, were: density 1% low and 5% (45 cases); Young's modulus 18% low and 21% (29 cases); index 1% high and 3% (34 cases); dielectric constant κ 3% low and 37% (76 cases); Tauc gap 13% low and 23% (31 cases, and 1 with no value). Over amorphous materials of all sorts, they were 1% high and 2% for 50 bond lengths, and 1% high and 13% for 53 coordination numbers. No formation energy or thermal conductivity was compared.", "properties": {"density": {"bar": "met", "least_change_taken_as_resolved": "12%"}, "Young's modulus": {"bar": "missed, with an error in a change of 21% (23% among films), against a bar of 11% and 64% for predicting no change", "least_change_taken_as_resolved": "26%"}, "refractive index": {"bar": "missed, with an error in a change of 4.1% among films, against a bar of 3.5% and 19% for predicting no change", "least_change_taken_as_resolved": "7%"}, "dielectric constant κ": {"bar": "missed, with an error in a change of 37% (45% among films), against a bar of 15% and 90% for predicting no change", "least_change_taken_as_resolved": "57%"}, "Tauc gap": {"bar": "missed, with an error in a change of 23%, against a bar of 9% and 39% for predicting no change", "least_change_taken_as_resolved": "26%"}, "mean bond length": {"bar": "missed, with an error in a change of 2.7% among films, against a bar of 2% and 22% for predicting no change", "least_change_taken_as_resolved": "4%"}, "mean coordination number": {"bar": "missed, with an error in a change of 13% (15% among films), against a bar of 10% and 69% for predicting no change", "least_change_taken_as_resolved": "17%"}}}, "atoms_in_the_cell": {"Al": 14, "Hf": 13, "O": 65, "Zr": 9}, "density_g_per_cm3": 6.094, "youngs_modulus_gpa": 125.719, "mean_coordination": 5.556, "mean_bond_length_angstrom": 2.002, "formation_energy_ev_per_atom": -3.49, "static_dielectric_constant": 16.419, "refractive_index": 1.952, "tauc_gap_ev": 5.351, "bulk_modulus_gpa": 98.272, "shear_modulus_gpa": 48.85, "electronic_dielectric_constant": 3.709, "hse06_gap_between_levels_at_gamma_ev": 5.253, "failures": [], "structure_from_the_learned_potential": {"cubic_cell_side_angstrom": 10.745, "positions_angstrom": {"Al": [[1.427, 9.213, 9.459], [9.678, 7.658, 4.463], [10.3, 6.667, 1.596], [7.442, 7.71, 10.733], [8.565, 9.522, 6.168], [0.378, 3.72, 1.715], [8.211, 4.779, 5.054], [0.797, 0.528, 0.764], [9.411, 10.086, 9.633], [6.189, 2.524, 10.132], [8.073, 4.242, 8.178], [4.099, 7.968, 8.666], [5.203, 10.4, 3.115], [5.269, 6.841, 1.354]], "Hf": [[9.853, 6.678, 9.377], [3.353, 3.056, 1.215], [1.499, 0.922, 7.901], [6.857, 7.644, 3.646], [5.06, 4.674, 4.136], [7.665, 0.969, 7.758], [4.641, 10.69, 8.25], [1.761, 4.935, 7.541], [0.904, 8.017, 6.393], [3.622, 9.887, 0.587], [6.931, 7.063, 7.187], [4.951, 5.092, 9.644], [4.346, 1.831, 5.569]], "O": [[3.361, 1.318, 7.321], [1.397, 4.154, 5.721], [9.561, 8.007, 6.347], [5.438, 10.661, 1.335], [2.911, 10.623, 9.337], [3.862, 7.906, 1.129], [1.235, 3.342, 3.22], [0.349, 6.268, 7.78], [6.559, 3.901, 9.024], [9.335, 3.461, 5.056], [9.689, 1.369, 3.709], [5.88, 6.576, 5.358], [10.457, 8.622, 9.466], [8.113, 0.575, 5.744], [1.318, 9.565, 7.638], [6.127, 0.935, 9.354], [6.083, 6.519, 10.564], [8.32, 8.973, 4.373], [5.158, 6.624, 8.12], [8.895, 6.857, 0.485], [3.468, 10.139, 2.721], [10.639, 2.366, 0.716], [1.0, 2.973, 8.425], [8.999, 10.242, 7.818], [2.456, 8.652, 5.059], [7.886, 5.232, 6.766], [1.544, 6.722, 2.27], [0.769, 0.161, 2.537], [1.582, 9.593, 0.466], [0.376, 6.64, 4.858], [4.219, 8.966, 7.186], [9.893, 8.008, 2.674], [10.289, 5.08, 2.391], [9.633, 10.488, 0.882], [7.797, 9.386, 10.227], [3.056, 5.137, 9.073], [8.615, 1.09, 9.703], [0.334, 0.533, 9.594], [8.657, 2.666, 7.724], [8.386, 6.363, 4.325], [0.469, 6.304, 0.027], [0.39, 1.163, 6.337], [3.424, 5.97, 4.275], [6.697, 8.094, 1.683], [2.533, 1.298, 0.872], [7.68, 0.199, 2.74], [0.105, 9.419, 4.682], [4.477, 3.727, 5.834], [6.917, 3.735, 4.378], [5.319, 8.874, 4.11], [5.826, 6.039, 2.82], [2.551, 7.779, 9.49], [5.609, 1.067, 4.122], [7.103, 2.283, 0.803], [4.209, 3.355, 2.967], [6.984, 8.918, 6.755], [4.17, 5.363, 0.804], [5.778, 1.004, 6.852], [4.902, 9.181, 9.695], [4.574, 3.109, 10.363], [2.564, 1.28, 4.763], [2.604, 6.701, 6.74], [9.366, 4.531, 9.35], [7.926, 7.04, 8.895], [1.85, 4.286, 0.874]], "Zr": [[9.639, 10.1, 2.914], [4.049, 7.598, 5.536], [7.773, 1.747, 4.194], [0.316, 2.496, 4.898], [10.065, 2.588, 9.536], [7.402, 0.303, 0.708], [2.409, 6.44, 0.491], [1.501, 5.408, 3.831], [1.946, 10.309, 3.993]]}}, "structure_relaxed_by_dft": {"cubic_cell_side_angstrom": 10.75, "positions_angstrom": {"Al": [[1.431, 9.217, 9.461], [9.68, 7.662, 4.473], [10.289, 6.666, 1.596], [7.437, 7.711, 10.724], [8.573, 9.531, 6.185], [0.374, 3.712, 1.708], [8.228, 4.778, 5.071], [0.787, 0.53, 0.768], [9.425, 10.084, 9.64], [6.191, 2.521, 10.139], [8.071, 4.244, 8.183], [4.104, 7.965, 8.661], [5.199, 10.408, 3.113], [5.268, 6.836, 1.358]], "Hf": [[9.854, 6.677, 9.379], [3.349, 3.071, 1.235], [1.509, 0.918, 7.905], [6.869, 7.649, 3.64], [5.068, 4.694, 4.156], [7.666, 0.944, 7.771], [4.649, 10.685, 8.23], [1.779, 4.951, 7.524], [0.894, 8.014, 6.407], [3.626, 9.887, 0.582], [6.935, 7.078, 7.186], [4.957, 5.09, 9.655], [4.354, 1.85, 5.566]], "O": [[3.363, 1.282, 7.285], [1.404, 4.162, 5.703], [9.547, 7.997, 6.359], [5.429, 10.672, 1.336], [2.914, 10.635, 9.33], [3.864, 7.907, 1.137], [1.246, 3.332, 3.203], [0.355, 6.274, 7.779], [6.568, 3.907, 9.047], [9.365, 3.478, 5.08], [9.685, 1.372, 3.716], [5.888, 6.598, 5.359], [10.469, 8.621, 9.471], [8.116, 0.571, 5.755], [1.32, 9.558, 7.645], [6.127, 0.931, 9.362], [6.079, 6.526, 10.571], [8.311, 8.974, 4.397], [5.175, 6.622, 8.138], [8.889, 6.852, 0.481], [3.46, 10.14, 2.725], [10.628, 2.363, 0.713], [0.991, 2.955, 8.406], [9.038, 10.25, 7.821], [2.448, 8.689, 5.082], [7.878, 5.235, 6.773], [1.536, 6.745, 2.276], [0.758, 0.167, 2.543], [1.585, 9.603, 0.466], [0.382, 6.654, 4.853], [4.226, 8.954, 7.178], [9.865, 8.0, 2.676], [10.307, 5.08, 2.396], [9.641, 10.482, 0.881], [7.802, 9.386, 10.215], [3.063, 5.121, 9.064], [8.623, 1.072, 9.709], [0.336, 0.52, 9.6], [8.64, 2.657, 7.744], [8.388, 6.361, 4.333], [0.46, 6.318, 0.032], [0.45, 1.117, 6.289], [3.424, 5.985, 4.269], [6.7, 8.104, 1.678], [2.524, 1.314, 0.875], [7.679, 0.185, 2.747], [0.088, 9.401, 4.683], [4.485, 3.753, 5.865], [6.925, 3.743, 4.395], [5.322, 8.882, 4.103], [5.836, 6.037, 2.82], [2.559, 7.784, 9.496], [5.61, 1.067, 4.122], [7.116, 2.266, 0.804], [4.211, 3.376, 2.995], [6.987, 8.957, 6.808], [4.159, 5.37, 0.809], [5.782, 1.021, 6.854], [4.899, 9.187, 9.693], [4.585, 3.111, 10.402], [2.591, 1.315, 4.722], [2.613, 6.703, 6.741], [9.384, 4.537, 9.337], [7.927, 7.037, 8.898], [1.844, 4.293, 0.872]], "Zr": [[9.639, 10.1, 2.922], [4.042, 7.624, 5.506], [7.765, 1.747, 4.201], [0.33, 2.493, 4.889], [10.059, 2.583, 9.528], [7.403, 0.29, 0.707], [2.403, 6.456, 0.501], [1.495, 5.407, 3.822], [1.942, 10.333, 4.002]]}}, "run_times": ["melt and quench on the learned potential PET-MAD-S 1.6 (with VASP's single points, to correct its pressure), 6 runs (96 to 104 atoms): 3,012 to 7,185 s each on 4 vCPUs (AMD EPYC, Intel Xeon).", "r²SCAN+rVV10 relaxation in VASP, 6 runs (96 to 104 atoms): 297 to 1,511 s each on 16 vCPUs (AMD EPYC, Intel Xeon).", "r²SCAN response to a field in VASP, 4 runs (96 to 101 atoms): 1,464 to 1,770 s each on 16 vCPUs (AMD EPYC).", "r²SCAN+rVV10 force constants in VASP, 4 runs (96 to 101 atoms): 452 to 807 s each on 16 vCPUs (AMD EPYC, Intel Xeon).", "r²SCAN+rVV10 elastic constants in VASP, 6 runs (96 to 104 atoms): 718 to 1,250 s each on 16 vCPUs (AMD EPYC).", "HSE06 levels in VASP, 4 runs (96 to 101 atoms): 173 to 317 s each on 16 vCPUs (AMD EPYC).", "r²SCAN optical spectrum in VASP, 4 runs (96 to 101 atoms): 500 to 770 s each on 16 vCPUs (AMD EPYC, Intel Xeon)."]}